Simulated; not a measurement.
{"material": "amorphous SiO₂/largely crystalline HfO₂ with an oxide layer of 50% Ca and 50% Dy", "family": "dipole layers between amorphous silica and largely crystalline hafnia", "design": {"dopant": "Ca", "codopant": "Dy", "share": 50}, "added_cations_1e14_per_cm2": {"Ca": 3.63, "Dy": 3.63}, "method": "Learned potentials made this structure. NEP89 quenched the two films, and PET-MAD relaxed them, and then, with every mass set to 25 u, melted the middle of the stack at 5000 K, held it at 3200 K for 4.5 ps, cooled it to 1400 K in 9 ps and then to 100 K, and relaxed it. r²SCAN in our DFT code at 500 eV (PAW, Γ point, dipole correction) then relaxed it for up to 12 steps, towards 0.12 eV/Å. Atoms tagged 0 stayed where the potentials put them, and those tagged 2 moved as one body. The undoped stacks' and crystalline oxides' values were calculated beforehand in our DFT code, with the same PAW files. A threshold shift is the vacuum step of a blank, which is the same stack with a layer of HfO₂, less this stack's. The learned potential is poor for open 4f shells, so it melted Y in place of Dy, and only the DFT relaxation tells the two apart. There Dy is trivalent, with its 4f electrons held in the core, so their levels are left out of the gap.", "check_against_measurements": "This method missed its check: for six elements, differences between mean shifts were 0.32 V off, where 0.25 was allowed and predicting no change gives 0.44. That supports a large change's direction, and not its size. The other quantities are unchecked. No measured shift was compared for Ca. Measured with Dy alone, in other stacks: about −0.25 V from a 1 nm cap, of which an unknown share reached the interface (Van Elshocht et al., Journal of Vacuum Science and Technology B 27, 209, 2009).", "limits": "There is no silicon channel, gate metal or fixed charge, and the layer was put at the interface by hand. The potentials have no explicit long-range electrostatics. PET-MAD's energies favour large dipoles more than r²SCAN's do, so it probably exaggerates differences between layers. The slab's free faces can set its gap. The melt's height is fixed by an assumed volume for each oxide, which the added thickness mostly repeats.", "note": "This is one small glass. Its step scatters from glass to glass by 0.6 to 1.2 V, depending on the layer, so only the mean of many is a prediction. A state's shares are as our DFT code divides it among the atoms, and another division would give other shares.", "caution": "Some of these results are doubtful; see the notes after them.", "zero_of_the_shifts": "The blank only adds HfO₂ to HfO₂, which should shift nothing, yet its vacuum step lies 0.26 ± 0.05 V from that of the stack with no layer, for an unknown cause. So the zero of these shifts is unsure by about that much, and those from the blank were mostly more negative than the measured ones.", "threshold_shift_of_all_cells_V": {"mean": -0.68, "standard_error": 0.082, "cells": 128, "mean_from_the_stack_with_no_layer": -0.415}, "r2SCAN": {"vacuum_step_hafnia_less_silica_eV": 0.685, "slab_gap_eV": 3.271, "highest_filled_state_shares": {"O": 0.95, "Si": 0.0, "Hf": 0.05, "Dy": 0.0, "Ca": 0.0}, "lowest_empty_state_shares": {"O": 0.59, "Si": 0.14, "Hf": 0.0, "Dy": 0.03, "Ca": 0.24}, "threshold_shift_V": -1.914, "largest_force_left_eV_per_angstrom": 0.347, "dopants": {"Ca": {"effective_coordination_number": 4.5, "oxygen_bond_angstrom": 2.331, "share_of_its_oxygens_on_Si": 0.81, "share_of_its_oxygens_on_Hf": 0.19}, "Dy": {"effective_coordination_number": 5.14, "oxygen_bond_angstrom": 2.24, "share_of_its_oxygens_on_Si": 0.39, "share_of_its_oxygens_on_Hf": 0.72}}, "Si_O_Si_bridges": 41, "oxygens_on_one_Si": 14, "O_O_bonds": 0}, "structure_from_the_learned_potentials": {"cell_angstrom": [10.5, 10.5, 29.0], "elements": "O Si O O Si Si O O O O O Si O Si O Si O O Si O O O O Si Si O Si O Si O Si O O O Si Si O O Si O O O Si O Si O Si Si Si O O O Si Si O O O Si O O O O O O O Si O O O O O O O O O Hf Hf O O O O O O O O Hf O O O O O O O Hf O O O O O O Hf Hf O O O O Hf O Hf Hf O O O Hf Hf O O O O Hf O O O Hf O Hf O O O Hf Hf Hf O Hf O Hf O Hf Hf Hf Hf O O Hf Dy Ca O O Dy Dy O Dy O Ca O O O O Ca O O Ca", "tags": "100000110010011000101101101111001010101110010001001100001110001000001010212211122222122112221212211112211111122111121221112122222222221111221111111111111111111111", "positions_angstrom": [[8.345, 9.409, 9.692], [5.124, 1.172, 6.264], [5.323, 3.706, 8.602], [8.865, 1.651, 5.967], [7.66, 2.62, 6.486], [10.136, 1.412, 6.937], [4.258, 7.41, 15.597], [3.736, 0.35, 10.438], [8.237, 4.099, 6.234], [4.528, 6.225, 8.608], [0.922, 1.254, 13.114], [8.641, 9.618, 8.094], [7.549, 8.554, 5.242], [5.147, 0.6, 11.2], [4.924, 1.047, 12.688], [0.167, 6.698, 8.628], [8.772, 8.165, 7.392], [3.753, 8.69, 9.069], [2.821, 9.914, 9.463], [9.89, 0.076, 7.816], [0.447, 4.381, 10.138], [6.247, 9.868, 11.28], [0.75, 8.021, 7.832], [1.131, 7.753, 11.128], [0.511, 2.522, 12.213], [2.434, 0.303, 8.128], [7.19, 8.716, 10.627], [6.463, 7.295, 14.046], [1.922, 4.667, 10.822], [3.214, 4.305, 9.934], [5.025, 7.752, 8.653], [9.002, 6.321, 5.424], [6.042, 1.75, 10.347], [10.246, 2.674, 7.966], [7.908, 7.82, 13.496], [6.013, 2.256, 8.799], [6.349, 5.598, 16.108], [3.163, 4.462, 7.205], [9.986, 3.116, 9.605], [1.944, 6.266, 11.235], [7.819, 7.764, 11.799], [3.552, 1.296, 5.884], [1.809, 5.321, 6.902], [1.859, 3.542, 12.032], [9.44, 5.14, 6.452], [1.423, 5.681, 8.456], [2.34, 0.419, 6.518], [2.472, 3.446, 16.196], [8.935, 7.883, 5.784], [7.305, 10.165, 7.37], [1.698, 9.083, 10.327], [3.757, 3.395, 15.206], [4.047, 4.688, 8.597], [1.264, 8.144, 6.283], [5.156, 1.198, 7.902], [0.493, 4.634, 6.182], [6.239, 7.796, 9.713], [5.85, 7.08, 15.577], [8.571, 3.67, 10.14], [9.471, 5.82, 7.93], [0.996, 1.225, 6.112], [10.416, 8.448, 5.379], [0.628, 8.158, 12.548], [2.024, 6.709, 6.036], [6.22, 2.295, 5.774], [6.49, 9.203, 6.321], [7.465, 2.416, 8.09], [5.609, 8.139, 7.177], [10.361, 7.162, 10.148], [2.268, 9.375, 5.996], [0.012, 1.954, 10.679], [5.518, 10.246, 5.587], [4.403, 5.024, 23.708], [2.963, 4.941, 19.902], [6.887, 10.273, 21.94], [8.362, 3.273, 23.327], [9.332, 6.785, 19.63], [5.496, 8.601, 20.145], [0.713, 8.283, 15.802], [1.637, 3.27, 21.941], [4.405, 8.522, 23.704], [6.884, 3.274, 21.944], [9.61, 3.282, 21.74], [4.405, 1.523, 23.705], [0.004, 6.467, 17.897], [5.772, 5.024, 22.234], [4.362, 10.275, 21.747], [2.848, 3.492, 17.821], [9.034, 6.712, 13.886], [1.637, 6.77, 21.943], [1.963, 1.518, 23.755], [9.657, 1.525, 23.693], [5.293, 10.085, 18.073], [0.524, 5.02, 22.226], [8.255, 1.585, 19.833], [7.217, 8.524, 23.756], [1.962, 5.018, 23.756], [0.276, 1.498, 20.08], [2.949, 8.577, 19.805], [5.492, 1.556, 19.977], [1.389, 1.489, 18.194], [0.527, 8.519, 22.224], [4.359, 6.775, 21.749], [5.516, 4.949, 20.08], [8.221, 8.52, 19.95], [1.763, 1.974, 16.12], [6.81, 1.573, 18.32], [2.783, 10.094, 17.634], [6.777, 8.518, 18.512], [0.527, 1.519, 22.223], [7.218, 1.522, 23.754], [6.343, 8.487, 16.349], [9.786, 3.46, 12.71], [9.346, 10.305, 19.631], [4.167, 3.29, 19.562], [1.963, 8.521, 23.755], [0.29, 3.247, 18.197], [6.886, 6.773, 21.945], [1.64, 10.271, 21.938], [1.492, 5.042, 18.443], [1.491, 4.761, 16.116], [5.403, 6.837, 18.302], [9.656, 5.025, 23.7], [9.343, 3.293, 19.614], [9.657, 8.522, 23.696], [8.363, 6.771, 23.328], [4.357, 3.278, 21.75], [9.61, 6.774, 21.739], [7.215, 5.023, 23.758], [3.108, 3.269, 23.334], [8.364, 10.272, 23.325], [5.774, 1.522, 22.233], [9.613, 10.274, 21.739], [3.11, 10.269, 23.331], [0.187, 8.472, 19.996], [6.741, 5.142, 18.426], [2.956, 1.517, 19.524], [3.965, 6.801, 19.663], [3.109, 6.769, 23.334], [5.775, 8.524, 22.233], [4.022, 10.232, 19.646], [8.212, 5.046, 19.873], [0.252, 5.079, 20.093], [4.252, 9.248, 16.474], [5.938, 3.436, 15.6], [0.102, 9.639, 14.066], [6.902, 2.443, 13.883], [4.347, 10.441, 15.011], [10.479, 6.39, 15.661], [6.458, 0.378, 14.452], [6.472, 1.446, 16.323], [1.296, 8.484, 18.063], [7.914, 3.362, 18.006], [9.319, 5.501, 11.707], [5.445, 3.416, 17.968], [8.202, 9.375, 13.9], [7.849, 10.275, 18.172], [2.622, 6.691, 18.1], [7.899, 2.428, 11.915], [0.122, 10.45, 18.033], [7.929, 6.83, 18.082], [3.053, 1.521, 13.973]]}, "structure_after_r2SCAN": {"cell_angstrom": [10.5, 10.5, 29.0], "elements": "O Si O O Si Si O O O O O Si O Si O Si O O Si O O O O Si Si O Si O Si O Si O O O Si Si O O Si O O O Si O Si O Si Si Si O O O Si Si O O O Si O O O O O O O Si O O O O O O O O O Hf Hf O O O O O O O O Hf O O O O O O O Hf O O O O O O Hf Hf O O O O Hf O Hf Hf O O O Hf Hf O O O O Hf O O O Hf O Hf O O O Hf Hf Hf O Hf O Hf O Hf Hf Hf Hf O O Hf Dy Ca O O Dy Dy O Dy O Ca O O O O Ca O O Ca", "tags": "100000110010011000101101101111001010101110010001001100001110001000001010212211122222122112221212211112211111122111121221112122222222221111221111111111111111111111", "positions_angstrom": [[8.34, 9.49, 9.676], [5.124, 1.172, 6.264], [5.323, 3.706, 8.602], [8.865, 1.651, 5.967], [7.66, 2.62, 6.486], [10.136, 1.412, 6.937], [4.013, 7.271, 14.87], [3.728, 0.37, 10.406], [8.237, 4.099, 6.234], [4.528, 6.225, 8.608], [0.87, 1.245, 12.928], [8.641, 9.618, 8.094], [7.549, 8.554, 5.242], [5.138, 0.612, 11.173], [4.901, 1.098, 12.628], [0.167, 6.698, 8.628], [8.772, 8.165, 7.392], [3.753, 8.69, 9.069], [2.811, 9.907, 9.473], [9.89, 0.076, 7.816], [0.416, 4.411, 10.106], [6.217, 9.868, 11.237], [0.75, 8.021, 7.832], [1.118, 7.747, 11.162], [0.472, 2.556, 12.115], [2.434, 0.303, 8.128], [7.194, 8.754, 10.577], [6.414, 7.298, 13.582], [1.895, 4.683, 10.795], [3.198, 4.318, 9.918], [5.025, 7.752, 8.653], [9.002, 6.321, 5.424], [6.052, 1.739, 10.323], [10.246, 2.674, 7.966], [7.928, 7.843, 13.323], [6.013, 2.256, 8.799], [6.119, 5.7, 15.632], [3.163, 4.462, 7.205], [9.948, 3.15, 9.574], [1.936, 6.27, 11.231], [7.947, 7.808, 11.635], [3.552, 1.296, 5.884], [1.809, 5.321, 6.902], [1.838, 3.536, 11.969], [9.44, 5.14, 6.452], [1.423, 5.681, 8.456], [2.34, 0.419, 6.518], [2.307, 3.671, 15.678], [8.935, 7.883, 5.784], [7.305, 10.165, 7.37], [1.702, 9.08, 10.366], [3.62, 3.558, 14.736], [4.047, 4.688, 8.597], [1.264, 8.144, 6.283], [5.156, 1.198, 7.902], [0.493, 4.634, 6.182], [6.261, 7.813, 9.669], [5.611, 7.131, 15.024], [8.528, 3.69, 10.09], [9.471, 5.82, 7.93], [0.996, 1.225, 6.112], [10.416, 8.448, 5.379], [0.633, 8.12, 12.613], [2.024, 6.709, 6.036], [6.22, 2.295, 5.774], [6.49, 9.203, 6.321], [7.465, 2.416, 8.09], [5.609, 8.139, 7.177], [10.368, 7.176, 10.144], [2.268, 9.375, 5.996], [-0.019, 1.972, 10.595], [5.518, 10.246, 5.587], [3.984, 5.284, 23.128], [2.556, 5.251, 19.338], [6.468, 10.532, 21.361], [7.943, 3.533, 22.748], [8.948, 7.047, 19.028], [5.092, 8.807, 19.568], [1.361, 8.675, 15.377], [1.218, 3.529, 21.362], [3.986, 8.781, 23.125], [6.465, 3.534, 21.365], [9.19, 3.541, 21.16], [3.986, 1.782, 23.125], [-0.245, 6.831, 17.202], [5.353, 5.284, 21.655], [3.943, 10.535, 21.168], [2.588, 3.848, 17.282], [9.024, 6.713, 13.715], [1.218, 7.029, 21.364], [1.544, 1.777, 23.175], [9.238, 1.785, 23.114], [4.651, 9.896, 17.395], [0.105, 5.28, 21.647], [7.884, 1.865, 19.307], [6.798, 8.784, 23.176], [1.543, 5.277, 23.177], [-0.124, 1.744, 19.475], [2.535, 8.805, 19.321], [5.073, 1.737, 19.39], [1.032, 1.678, 17.664], [0.108, 8.779, 21.645], [3.94, 7.035, 21.17], [5.112, 5.255, 19.518], [7.804, 8.773, 19.351], [1.558, 2.223, 15.627], [6.434, 1.909, 17.863], [2.29, 10.494, 17.297], [6.341, 8.727, 17.912], [0.108, 1.779, 21.644], [6.799, 1.782, 23.175], [5.982, 8.583, 15.722], [9.762, 3.483, 12.619], [8.885, 10.55, 19.058], [3.768, 3.572, 19.029], [1.544, 8.781, 23.176], [0.003, 3.545, 17.62], [6.467, 7.032, 21.366], [1.221, 10.53, 21.359], [1.151, 5.33, 17.857], [1.345, 4.978, 15.464], [5.033, 7.026, 17.678], [9.236, 5.285, 23.121], [9.023, 3.552, 19.012], [9.238, 8.781, 23.116], [7.944, 7.031, 22.749], [3.938, 3.538, 21.17], [9.191, 7.034, 21.16], [6.796, 5.282, 23.178], [2.689, 3.528, 22.754], [7.944, 10.531, 22.746], [5.355, 1.782, 21.654], [9.194, 10.533, 21.16], [2.69, 10.529, 22.751], [-0.257, 8.74, 19.477], [6.383, 5.384, 17.872], [2.563, 1.853, 19.023], [3.635, 7.06, 19.102], [2.69, 7.029, 22.754], [5.356, 8.783, 21.653], [3.597, 10.477, 19.026], [7.854, 5.272, 19.284], [-0.131, 5.383, 19.465], [3.521, 8.977, 15.906], [5.812, 3.53, 15.148], [0.048, 9.93, 13.955], [6.953, 2.316, 13.759], [3.958, 10.25, 14.578], [10.878, 6.788, 14.984], [6.163, 0.226, 14.442], [5.791, 1.571, 15.997], [0.962, 8.794, 17.718], [7.592, 3.577, 17.368], [9.188, 5.458, 11.629], [5.138, 3.656, 17.5], [8.218, 9.369, 13.794], [7.325, 10.547, 17.617], [2.351, 7.021, 17.454], [7.939, 2.285, 11.899], [-0.356, 10.68, 17.432], [7.565, 7.073, 17.525], [2.967, 1.554, 13.79]]}, "notes_on_the_results": {"known_limit": "Where our DFT code holds a lanthanide's 4f shell in the core, it uses pslibrary's PAW files with an added f projector. That projector was set by agreement with VASP, so a repeat in VASP isn't wholly independent. "}, "run_times": ["melt and quench of 2 cells with the learned potential PET-MAD, 64 runs (162 atoms): 2,986 to 5,353 s each on 4 vCPUs (AMD EPYC, Intel Xeon).", "r²SCAN relaxation in our DFT code, 128 runs (162 atoms): 137 to 1,012 s each on 16 vCPUs (AMD EPYC, Intel Xeon).", "HSE06 single point in our DFT code, 4 runs (162 atoms): 480 to 729 s each on 16 vCPUs (AMD EPYC)."]}